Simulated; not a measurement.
{"material": "amorphous Si₆₂Ca₂₉Zr₉ oxide", "nominal_atomic_percent": {"Ca": 10.7, "O": 63.1, "Si": 22.88, "Zr": 3.32}, "how_its_cells_were_made": "The learned potential PET-MAD-S 1.6 cooled 6 melts of about 100 atoms (starting temperature 3900 to 4100 K) at 86 to 90 K/ps, with its pressure corrected to DFT's, to 45% of their starting temperature, and then to 300 K in a few ps. VASP, in r²SCAN+rVV10 without spin, then relaxed each glass's atoms and volume at 0 K. Springs kept the hot anions from pairing. So fast a quench leaves more disorder than a real glass has, and the composition may really crystallise or unmix.", "cell": "Number 3 of 6. One cell's values scatter about the glass's.", "atoms_in_the_cell": {"Ca": 11, "O": 63, "Si": 23, "Zr": 3}, "structure": {"method": "A learned potential's quench, last relaxed in r²SCAN+rVV10 by our DFT code.", "cubic_cell_side_angstrom": 11.104, "positions_angstrom": {"Ca": [[8.97, 8.93, 2.01], [9.03, 2.73, 3.76], [3.69, 9.86, 3.62], [10.49, 9.83, 9.43], [6.69, 10.47, 6.72], [2.42, 3.88, 11.04], [9.85, 0.03, 6.14], [7.91, 4.36, 0.91], [0.81, 3.16, 6.59], [4.57, 4.36, 5.55], [6.03, 4.39, 8.93]], "O": [[4.66, 4.41, 3.27], [7.97, 2.74, 8.39], [9.8, 3.8, 1.95], [5.04, 2.19, 9.45], [6.65, 8.14, 9.64], [5.35, 10.73, 4.91], [7.84, 7.65, 3.75], [2.73, 1.35, 8.59], [3.16, 2.84, 1.98], [10.38, 6.45, 2.36], [8.46, 9.31, 5.79], [10.1, 0.67, 3.82], [8.69, 6.6, 5.99], [3.27, 6.04, 4.78], [8.21, 10.74, 1.11], [5.94, 0.98, 0.5], [7.25, 5.58, 10.23], [7.24, 4.21, 6.51], [5.48, 8.79, 7.31], [2.65, 10.47, 1.61], [0.02, 6.3, 8.74], [1.46, 7.9, 2.7], [1.63, 7.84, 5.9], [1.29, 10.49, 4.25], [4.23, 10.84, 9.93], [9.06, 7.45, 9.58], [0.1, 9.41, 7.41], [2.68, 1.45, 0.09], [1.49, 10.43, 10.15], [4.06, 3.65, 7.64], [2.32, 8.18, 8.4], [8.23, 1.9, 10.79], [5.33, 2.34, 4.6], [7.69, 4.89, 3.19], [6.54, 6.34, 7.63], [1.69, 5.44, 6.94], [3.01, 8.07, 10.96], [10.26, 5.48, 11.09], [9.68, 3.28, 6.14], [9.34, 0.45, 8.6], [4.2, 0.81, 2.57], [11.06, 10.06, 1.93], [3.47, 5.59, 1.33], [1.23, 1.27, 2.45], [3.12, 0.99, 5.07], [1.11, 4.67, 1.64], [0.08, 8.02, 10.86], [0.79, 5.94, 4.39], [4.89, 1.21, 6.98], [2.23, 3.57, 4.8], [4.53, 6.86, 9.0], [7.97, 7.41, 0.85], [7.84, 1.46, 6.08], [6.28, 6.09, 5.04], [6.82, 0.37, 9.17], [5.79, 6.56, 2.41], [7.36, 2.07, 2.21], [1.08, 3.77, 8.87], [2.38, 5.84, 9.62], [5.64, 4.07, 1.03], [2.5, 10.11, 6.56], [10.3, 8.1, 4.31], [0.73, 1.02, 6.3]], "Si": [[1.84, 0.16, 5.62], [4.08, 2.12, 8.09], [0.24, 7.18, 3.45], [2.68, 0.38, 9.95], [0.28, 0.09, 3.07], [4.72, 1.02, 5.34], [7.66, 7.13, 10.44], [8.2, 1.34, 9.23], [1.92, 6.31, 5.57], [10.43, 6.79, 10.12], [10.67, 5.05, 1.53], [3.08, 7.34, 9.55], [1.27, 5.3, 8.54], [8.83, 7.96, 5.06], [7.56, 1.04, 0.96], [6.97, 6.25, 3.51], [4.92, 5.29, 1.86], [1.58, 8.9, 7.15], [5.49, 0.72, 10.07], [2.73, 1.12, 1.77], [5.79, 7.68, 8.35], [8.26, 2.86, 6.74], [7.29, 5.84, 6.29]], "Zr": [[2.48, 4.54, 3.2], [5.26, 2.5, 2.54], [1.56, 9.0, 0.9]]}}, "density": {"method": "The volume that VASP's r²SCAN+rVV10 gave after the learned potential's quench.", "known_error": "It was 4% from the measured density (root mean square) in 45 oxide glasses and dense films.", "g_per_cm3": 2.87}, "thermal_conductivity": {"method": "Calculated by the harmonic theory of Allen and Feldman, in r²SCAN+rVV10 without spin, by our plane-wave PAW DFT code. That relaxed the cell's atoms again at its volume, to 0.003 eV/Å, and found its force constants by perturbation theory, at 500 eV and Γ. They were interpolated to 4×4×4 wavevectors, with the long-ranged forces of the Born charges. A mode's diffusivity sums its couplings to the others by the heat flux, and we gave that sum's delta function a Gaussian's standard deviation of 1.3 meV, which is four spacings of the lower half of the modes. The modes have Bose–Einstein statistics, and the structure is frozen at every temperature. Anharmonicity, the long free paths of sound waves, any electrons' heat and a film's interfaces are left out.", "known_error": "It usually reads low, and it failed its check on films. For about 55 bulk oxide glasses at room temperature, it gave a median 0.8 of the measured value, and 0.65 to 1.1 for eight in ten. About a quarter of those were measured as diffusivities, which we multiplied by our own heat capacities. For 19 oxide and nitride films the median was 0.8 too, but that range was 0.5 to 1.6, and it predicted the changes between one laboratory's films no better than assuming none. In–Zn and In–Ga–Zn oxides read 0.45 to 0.75, and no oxide of Hf or Zr could be checked. Other temperatures are nearly unchecked, and the cold values can be much lower still, as Si₃N₄'s was at 100 K.", "cautions": ["Some of these results are doubtful; see the notes after them."], "at_300_k_w_per_m_k": 0.761, "along_x_y_and_z_at_300_k_w_per_m_k": [0.765, 0.691, 0.827], "by_temperature_w_per_m_k": {"100 K": 0.409, "150 K": 0.55, "200 K": 0.644, "250 K": 0.711, "300 K": 0.761, "400 K": 0.83, "500 K": 0.874, "600 K": 0.902}, "notes_on_the_results": {"cautions": ["In this cell, some interpolated modes away from Γ are imaginary, and are left out."]}}, "dielectric_response": {"method": "Perturbation theory in r²SCAN+rVV10 by our DFT code, on a shifted 2×2×2 mesh, with the ions' part from the harmonic modes at Γ. One soft mode can dominate that part in a cell.", "known_error": "These weren't themselves checked against measurements. In 356 oxide cells both constants were a median 2% above those of a method in VASP, whose static constant erred by about 25% against measured oxides. That one was 1.6 to 1.8 times too high for five of nine films with much La or Zr, and only 0.4 to 0.6 of the four highest measured constants, those of Nb₂O₅, SrTa₂O₆, LaLuO₃ and a bismuth borate.", "electronic_dielectric_constant": 2.66, "static_dielectric_constant": 8.4, "mean_born_charges_e": {"Ca": 2.4, "O": -1.77, "Si": 3.14, "Zr": 4.33}}, "run_times": ["r²SCAN+rVV10 relaxation, perturbation theory with a field and Allen–Feldman sums in our DFT code (100 atoms): 489 s on 16 vCPUs (AMD EPYC)."]}